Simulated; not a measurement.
{"formula": "Sr2CoPoO6", "space_group": "P2_1/c", "property": "Bader charges", "method": {"name": "r²SCAN+U (U = 2.3 eV on Co), with Bader's analysis of the density", "program": "our DFT code", "known_error": "In our tests on over 100 crystals, our DFT code's and VASP's mean charges of an element differed by 0.01 e in the median, and by about 0.3 e at most, in perchlorates, where our DFT code's match a calculation with all the electrons."}, "notes": ["A Bader charge is not an oxidation state: in a salt it's usually smaller, and in an alloy it also counts how the atoms share the space.", "Our own script averages the atoms' charges, and gives any maximum of the density on a bond between two like atoms of a non-metal or metalloid to those atoms.", "The values leave out spin–orbit coupling.", "The remaining notes are on the crystal's structure and ground state.", "Rough estimates, from structures that learned potentials relaxed, put some other structures of this formula higher, and DFT didn't calculate them.", "Nearly all the compounds of Po from which the hull is built are copies of like elements' compounds, so a missing competing phase is likelier than usual.", "In our tests on oxides, the gap in r²SCAN with a U missed measured ones by 0.5 eV on average, and was about as often too wide as too narrow.", "r²SCAN+U can choose the wrong magnetic order, or give one to a crystal that really has none."], "caution": "The crystal's structure or ground state is in some doubt; see the notes after the results.", "structure": {"cell": {"a": 5.744, "b": 5.758, "c": 9.926, "beta": 125.26}, "sites": [["Sr", "4e", 0.243, 0.0307, 0.7495], ["Co", "2a", 0, 0, 0], ["Po", "2d", 0.5, 0, 0.5], ["O", "4e", 0.1812, 0.2133, 0.4637], ["O", "4e", 0.2503, 0.7176, 0.4625], ["O", "4e", 0.3223, 0.016, 0.2517]], "relaxed_in": "r²SCAN+U (U = 2.3 eV on Co)", "starting_structure": "a guess, made by putting other elements into another crystal's structure, with its cell estimated from like compounds, by learned potentials and a fit to DFT's volumes"}, "values": {"mean_charges_e": {"Sr": 1.63, "Co": 1.48, "Po": 2.9, "O": -1.27}, "mean_basin_volumes_Å3": {"Sr": 16.1, "Co": 8.9, "Po": 11.6, "O": 13.5}}, "ground_state": {"method": "r²SCAN+U", "program": "our DFT code", "energy_above_hull_meV_per_atom": 20, "magnetic_order": "antiferromagnetic"}, "notes_on_the_results": {"notes": ["The remaining notes are on the crystal's structure and ground state.", "The ground state's band edges weren't searched for again with spin–orbit coupling, so its gap with that may be too wide."]}, "run_times": {"this_property": ["Our DFT code, r²SCAN+U single point with Bader charges (40 atoms, 90 k-points, spin-polarised): 2.0 min on 16 vCPUs (Intel Xeon)."]}}